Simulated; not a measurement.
{"formula": "SrGa2Si2", "space_group": "I4/mmm", "property": "band gap", "method": {"name": "HSE06, without phonons or spin–orbit coupling", "program": "our DFT code", "known_error": "In our tests HSE06 closed several narrow gaps, of up to 0.3 eV, and an optical one of 0.75 eV. A zero can also be false where the real crystal has a lower symmetry."}, "caution": "The crystal's structure or ground state is in some doubt; see the notes after the results.", "structure": {"cell": {"a": 4.648, "c": 9.441}, "sites": [["Sr", "2a", 0, 0, 0], ["Ga", "4d", 0, 0.5, 0.25], ["Si", "4e", 0, 0, 0.3717]], "relaxed_in": "r²SCAN", "starting_structure": "a calculated one from the Alexandria database"}, "values": {"band_gap_eV": 0.0}, "ground_state": {"method": "r²SCAN", "program": "our DFT code", "energy_above_hull_meV_per_atom": 130, "band_gap_eV": 0.0, "magnetic_order": "none"}, "repeats": [{"of": "relaxation and ground state", "report": ["VASP relaxed SrGa₂Si₂ again in r²SCAN, from our DFT code's structure but with its own starting spins, with VASP's own PAW files and energies of the elements. Our DFT code's values are in brackets.", "It has space group I4/mmm, with a = 4.650 Å (4.648 Å), c = 9.433 Å (9.441 Å).", "Formation energy: −0.257 eV per atom (−0.257).", "Volume: 20.40 Å³ per atom (20.39).", "Gap in HSE06: 0.00 eV (0.00).", "Gap in r²SCAN: 0.00 eV (0.00)."], "run_times": {"this_calculation": ["The learned potential PET-OMat, finite-difference Hessian to precondition DFT's relaxation, 2 runs (5 atoms): 7 to 9 s each on 4 vCPUs (AMD EPYC).", "Our DFT code, HSE06 single point with band energies (5 atoms, 32 k-points, bands at 3 k-points): 4 s on 16 vCPUs (Intel Xeon)."]}}], "notes_on_the_results": {"notes": ["The remaining notes are on the crystal's structure and ground state.", "Another structure of this formula, one built by analogy with a form of SrAl₂Si₂, in space group P-3m1, lies 15 meV per atom below the crystal."]}, "run_times": {"this_property": ["Our DFT code, HSE06 single point with band energies (5 atoms, 147 k-points, bands at 8 k-points): 13 s on 16 vCPUs (Intel Xeon)."]}}